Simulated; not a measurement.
{"formula": "NiPd6Sn", "space_group": "P4/mmm", "property": "plasma frequency and Fermi velocity", "method": {"name": "r²SCAN", "program": "The DFT code and BoltzTraP2 26.3.1", "known_error": "In our tests on 28 metals, its plasma frequencies missed the measured ones by 13% in the median and were mostly too high, most of all in the magnets Fe and FeSn, at 1.7 and 2.6 times the measured."}, "notes": ["The sums over the Fermi surface are at 300 K, without spin–orbit coupling, averaged over magnetic domains. The plasma frequency is Drude's, unscreened. All electrons are taken to have one mean free path λ, which isn't calculated. Correlations that make electrons heavier are left out.", "These are the figures of the magnetic order that is given, and can change much with that order.", "The remaining notes are on the crystal's structure and ground state.", "r²SCAN can give a metal moments that are too large, or that the real one lacks, and can choose the wrong order."], "caution": "Some of these results are doubtful; see the notes after them.", "values": {"plasma_frequency_eV": 3.41, "rms_fermi_velocity_1e5_m_per_s": 2.74, "resistivity_times_mean_free_path_1e-16_ohm_m2": 13.9, "lowest_plasma_frequency_eV": 3.4, "highest_plasma_frequency_eV": 3.42, "resistivity_times_mean_free_path_along_best_axis_1e-16_ohm_m2": 13.3, "resistivity_times_mean_free_path_along_worst_axis_1e-16_ohm_m2": 14.3}, "structure": {"cell": {"a": 3.971, "c": 7.659}, "sites": [["Ni", "1a", 0, 0, 0], ["Pd", "1c", 0.5, 0.5, 0], ["Pd", "1d", 0.5, 0.5, 0.5], ["Pd", "4i", 0, 0.5, 0.2402], ["Sn", "1b", 0, 0, 0.5]], "relaxed_in": "r²SCAN", "starting_structure": "a calculated one from the Alexandria database"}, "ground_state": {"method": "r²SCAN", "program": "dft", "energy_above_hull_meV_per_atom": 64, "magnetic_order": "antiferromagnetic"}, "notes_on_the_results": {"notes": ["The plasma frequency is 3.42 eV in the ab plane and 3.40 along c, with a root mean square of 3.41. On their own k-mesh, these sums have 0.89 states per eV and atom at the Fermi level.", "The resistivity times λ is 14.3 × 10⁻¹⁶ Ω m² in the ab plane and 13.3 along c, with a harmonic mean of 13.9.", "A check of the slopes at some points suggests that the interpolation makes the plasma frequency about 3% too low.", "The remaining notes are on the crystal's structure and ground state.", "In its magnetic order, a distortion strains the crystal by up to 0.5% and shifts atoms by up to 0.02 Å, which is averaged out in the structure that is given."]}, "run_times": {"this_property": ["r²SCAN single point with band energies, 102 runs (16 atoms, 400 k-points, spin-polarised): from 72 s to 2.3 min (both of those: bands at 294 k-points) on 16 vCPUs (AMD EPYC), summing to 2.9 h.", "BoltzTraP2, band interpolation and Boltzmann transport, 5 runs (16 atoms, 22 bands): from 6 s (63 irreducible k-points) to 53 s (2,601 irreducible k-points) on 4 vCPUs (AMD EPYC), summing to 87 s.", "BoltzTraP2, band interpolation and Boltzmann transport, 2 runs (16 atoms, 22 bands): 3.8 min (7,056 irreducible k-points) and 16 min (14,640 irreducible k-points) on 32 vCPUs.", "Together these used 57 vCPU-hours."]}}